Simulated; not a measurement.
{"formula": "Ba3Cr2S6", "space_group": "R-3c", "property": "electronic permittivity and Born charges", "method": {"name": "HSE06 perturbation theory, with the ions held, on the structure from r²SCAN, in its magnetic order", "program": "dft", "known_error": "In our tests of HSE06 on 15 magnetic insulators, beside four in which it gave no value or didn't finish, the electronic permittivity was typically 6% from the measured one, and no crystal's mean error was much over 10%, except in two compounds of Eu, whose values were 20 and 51% too high."}, "notes": ["The structure's stability wasn't tested in HSE06.", "The remaining notes are on the crystal's structure and ground state.", "The measured crystal that matches it was made under high pressure, and may be only metastable at normal pressure.", "r²SCAN can choose the wrong magnetic order, or give one to a crystal that really has none."], "caution": "Some of these results are doubtful; see the notes after them.", "structure": {"cell": {"a": 11.91, "c": 12.81}, "sites": [["Ba", "18e", 0.3854, 0, 0.25], ["Cr", "6a", 0, 0, 0.25], ["Cr", "6b", 0, 0, 0], ["S", "36f", 0.0321, 0.1708, 0.3784]], "relaxed_in": "r²SCAN", "starting_structure": "a measured one from the Crystallography Open Database"}, "values": {"electronic_permittivity": null, "refractive_index": null, "principal_refractive_indices": null, "birefringence": null, "reflectance_below_the_gap": null, "electronic_polarisability_Å3_per_formula_unit": null, "electronic_permittivity_tensor": null, "born_charges_e": null}, "ground_state": {"method": "r²SCAN", "program": "dft", "energy_above_hull_meV_per_atom": 26, "magnetic_order": "ferrimagnetic"}, "notes_on_the_results": {"notes": ["The numbers that follow are only as calculated, and are too unsure to count as results. The response to a field didn't converge with the k-points of our usual mesh, and a run on a finer one gave no result.", "Electronic permittivity ε∞, with the ions held: 5.65 in the plane of a and b and 7.10 along c, with a mean of 6.13. Well below the gap and above the vibrations, the mean gives a refractive index of 2.476, and the birefringence is 0.288, with the higher index for a field along c.", "Born charges in e, as means over directions: Ba +2.92 (principal values +2.35, +2.80 and +3.61), Cr1 +2.62 (principal values +1.52, +1.52 and +4.82), Cr2 +2.16 (principal values +1.49, +1.49 and +3.51), S −2.26 (principal values −2.82, −2.42 and −1.52).", "Where the gap without exact exchange is narrow or closed, as it is here, HSE06's electronic permittivity can be far off.", "The remaining notes are on the crystal's structure and ground state.", "Without a U, the gap in r²SCAN of a compound with moments on an open d shell can be several times too narrow."]}, "run_times": {"this_property": ["HSE06 single point (22 atoms, 3×3×3 k-mesh, spin-polarised): 74 s on 16 vCPUs (AMD EPYC).", "HSE06 DFPT permittivity and Born charges with their ground state (22 atoms, 3×3×3 k-mesh, spin-polarised): 39 min on 32 vCPUs (AMD EPYC).", "PBEsol+U single point (22 atoms, 3×3×3 k-mesh, spin-polarised): 16 s on 4 vCPUs (AMD EPYC).", "PBEsol+U single point (22 atoms, 108 k-points, spin-polarised): 9 s on 16 vCPUs (AMD EPYC).", "PBEsol+U single point with band energies, 6 runs (22 atoms, 108 k-points, spin-polarised): from 15 s (bands at 11 k-points) to 32 s (bands at 6 k-points) on 16 vCPUs, summing to 2.4 min.", "HSE06 DFPT permittivity and Born charges with their ground state, unfinished (22 atoms, 80 k-points, spin-polarised): 10 h on 32 vCPUs (AMD EPYC).", "Together these used 342 vCPU-hours."]}}